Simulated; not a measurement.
{"formula": "PbAl2S4", "space_group": "Cccm", "property": "band gap", "method": {"name": "HSE06, without phonons or spin–orbit coupling, but for the values that name the coupling", "program": "dft", "known_error": "In our tests on 56 compounds of Tl, Pb or Bi, HSE06 without spin–orbit coupling missed the measured gap by 0.5 eV on average, and was usually too wide."}, "notes": ["The change that spin–orbit coupling makes to the gap is from HSE06 made self-consistent with it.", "In our tests on 16 gaps under 4 eV, HSE06 with the coupling was 0.2 eV narrower than measured on average, and it can be 1 eV narrower in an ionic crystal.", "Coordinates of k are in the reciprocal axes of the conventional cell.", "The remaining notes are on the crystal's structure and ground state.", "A real form can lie above another if it is made at high pressure or temperature. DFT can also misrank two forms, as r²SCAN puts rutile above anatase, and hcp Co above bcc."], "values": {"band_gap_eV": 3.48, "gap_type": "direct", "valence_top_at": "zone-boundary point k = (0, 1, 0)", "conduction_bottom_at": "zone-boundary point k = (0, 1, 0)", "least_direct_gap_eV": 3.48, "band_gap_with_spin_orbit_eV": 2.88, "gap_type_with_spin_orbit": "indirect, but nearly direct", "least_direct_gap_with_spin_orbit_eV": 2.89}, "structure": {"cell": {"a": 5.94, "b": 10.487, "c": 10.517}, "sites": [["Pb", "4a", 0, 0, 0.25], ["Al", "8l", 0.0011, 0.2611, 0], ["S", "8k", 0.25, 0.25, 0.1626], ["S", "8l", 0.2329, 0.912, 0]], "relaxed_in": "r²SCAN", "starting_structure": "a calculated one from the Materials Project"}, "ground_state": {"method": "r²SCAN", "program": "dft", "energy_above_hull_meV_per_atom": 12, "band_gap_eV": 3.04, "band_gap_with_spin_orbit_eV": 2.45, "magnetic_order": "none"}, "notes_on_the_results": {"notes": ["The valence bands are as high at the zone-boundary point k = (0.5, 0.5, 0), to within 0.01 eV.", "The remaining notes are on the crystal's structure and ground state.", "The crystal lies 12 meV per atom above another structure of this formula, one built by analogy with a form of SrAl₂S₄, in space group Fddd."]}, "run_times": {"this_property": ["HSE06 single point with band energies, 2 runs (14 atoms): 13 s (24 k-points, bands at 6 k-points) and 20 s (18 k-points, bands at 3 k-points) on 16 vCPUs (AMD EPYC).", "HSE06+SOC single point with band energies (14 atoms, 18 k-points, bands at 3 k-points): 95 s on 16 vCPUs (AMD EPYC).", "Together these used 34 vCPU-minutes."]}}